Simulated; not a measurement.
{"formula": "La5InAl4", "space_group": "P4/mmm", "property": "optical response and colour of a metal", "method": {"name": "r²SCAN", "program": "dft", "known_error": "In our tests on 21 metals, its reflectance near 633 nm missed the measured one by 4 percentage points in the median, but by 19 to 28 in copper, TiN and AuAl₂, and in an earlier test by 38 in VN."}, "notes": ["The spectrum is that of independent particles, without local fields or spin–orbit coupling. The free electrons' damping isn't calculated, but taken as 0.1 eV. The transitions between bands are smeared by 0.1 eV, and their lifetimes, which would smooth peaks and dips, are left out.", "A reflectance is a flat surface's at normal incidence, and the colour is that of its mirror reflection in daylight. They and ε are means over polarisations. The film is free-standing and has that mean ε, and the sunlight is AM1.5G. The sphere is far smaller than the wavelength, and a value for a range is a mean over photon energy. The dip is the lowest clear local minimum from 390 to 750 nm, and its place is only rough.", "r²SCAN misplaces the f levels of La, so the transitions from or to them are unreliable.", "The lowest plasmon is taken as the first energy at which ε₁ rises through zero with an ε₂ under 2, or under 5 if that zero is sharp. The strongest peak of energy loss can lie far higher. Over 8 eV ε₁ often grazes zero, so the plasmon can be many eV wide, and another zero could have counted. Its energy hasn't been tested against measurement."], "structure": {"cell": {"a": 3.83, "c": 19.355}, "sites": [["La", "1a", 0, 0, 0], ["La", "2g", 0, 0, 0.1954], ["La", "2g", 0, 0, 0.3925], ["In", "1d", 0.5, 0.5, 0.5], ["Al", "2h", 0.5, 0.5, 0.0976], ["Al", "2h", 0.5, 0.5, 0.2939]], "relaxed_in": "r²SCAN", "starting_structure": "a calculated one from the Alexandria database"}, "values": {"unscreened_plasma_energy_of_free_electrons_eV": 2.91, "least_unscreened_plasma_energy_over_polarisations_eV": 2.6, "polarisation_of_plasmon_and_onset": "across c", "lowest_plasmon_eV": 11.89, "interband_onset_eV": null, "reflectance_percent": {"450 nm": 69, "550 nm": 57, "633 nm": 58, "650 nm": 60}, "permittivity_at_633_nm": {"ε1": -4.2, "ε2": 20}, "dip_in_reflectance": {"wavelength_nm": 580, "reflectance_percent": 54}, "interband_ε2": {"0.5 eV": 13, "0.75 eV": 28, "1 eV": 44, "1.25 eV": 52, "1.5 eV": 43, "2 eV": 20, "3 eV": 9.9, "5 eV": 4.8}, "plasmonic_quality_−ε1/ε2_at_633_nm": 0.2, "colour_CIELAB": {"L*": 81, "a*": 1, "b*": -8, "C*": 8}, "sunlight_absorbed_by_an_opaque_piece_percent": 38, "daylight_through_a_10_nm_film_percent": 19, "width_of_hyperbolic_range_eV": 0.0, "absorption_of_a_small_sphere_in_water_um2_per_um3": {"400 to 700 nm": 14, "700 to 1350 nm": 3.2}, "mean_interband_ε2_from_800_to_2500_nm": 39}, "ground_state": {"method": "r²SCAN", "program": "dft", "energy_above_hull_meV_per_atom": 73, "magnetic_order": "none"}, "notes_on_the_results": {"notes": ["The free electrons' plasma energy is 2.91 eV (3.1 across c and 2.6 along c). The plasmon is given for light polarised across c, where the crystal conducts best. That polarisation's ε₁ first rises through zero at 0.43 eV, but with an ε₂ of 20 that is too damped to count as a plasmon. The lowest zero that is sharp, or has little loss, is the plasmon at 11.89 eV.", "Up to 8 eV, the mean ε₂ of the transitions between bands has local peaks of 52 at 1.2 eV, 26 at 2.4 eV and 7.7 at 6.0 eV. For light polarised across c, the ε₂ of the transitions between bands is already over 1 at 0.3 eV, the lowest energy that is looked at, so no onset is given. A clear window, in which it stays under 1 just above the plasmon, is looked for only where the plasmon lies under 5 eV.", "Between 0.5 and 5 eV, a small sphere of it in water absorbs with its most prominent peak at 4.34 eV, where its cross-section for each volume is 121 μm² per μm³ and ε is −3.0 + 3.7i. The sphere's plasmon needs ε₁ near −3.5 and a small ε₂."]}, "run_times": {"this_property": ["r²SCAN single point with independent-particle optics (10 atoms, 256 k-points, 128-point k-mesh for the optics, 181 bands, k·p interpolation between the k-points): 2.6 min on 4 vCPUs (AMD EPYC)."]}}